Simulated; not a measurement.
{"formula": "Li3Ce2AgSe6", "space_group": "C2/m", "property": "refractive index and optical absorption", "method": {"name": "r²SCAN by independent particles, moved to HSE06's gap, without excitons, local fields, phonons or spin–orbit coupling", "program": "dft", "known_error": "In our tests on 54 crystals with direct gaps over 1.2 eV, it missed the refractive index measured below the gap by 3% on average, while Abbe numbers were about a quarter too high, and absorption near the edge was often only half the measured."}, "notes": ["The onsets share the error of HSE06's gap. In our three tests on gaps that end in an empty f level, HSE06 without spin–orbit coupling lay 0 to 1.1 eV above the measured optical gap.", "Coordinates of k are in the reciprocal axes of the conventional cell.", "The remaining notes are on the crystal's structure and ground state.", "r²SCAN leaves the 4f electron of trivalent Ce at the Fermi level, which can make an insulator a metal. A partly filled 4f shell has several states in r²SCAN, and a calculation can end in one that is up to 0.1 eV per atom above the lowest.", "r²SCAN puts Cu's and Ag's filled d levels too high, so such a compound's gap is typically 0.6 to 1.1 eV too narrow, and can close."], "caution": "Some of these results are doubtful; see the notes after them.", "values": {"refractive_index_at_long_wavelengths": 2.94, "electronic_permittivity": 8.67, "refractive_index_at_589_nm": 2.46, "refractive_index_at_589_nm_by_polarisation": {"along a": 2.17, "along b": 2.29, "perpendicular to the ab plane": 2.98}, "birefringence_at_long_wavelengths": 0.279, "birefringence_at_589_nm": 0.81, "abbe_number": null, "onset_of_direct_absorption_at_1_per_μm_eV": 1.52, "onset_above_band_gap_eV": 0.16, "onset_of_direct_absorption_at_10_per_μm_eV": 1.63, "direct_absorption_at_589_nm_per_μm": 24, "efficiency_of_an_ideal_solar_cell_0.5_μm_thick_by_direct_absorption_percent": 28.0}, "structure": {"cell": {"a": 7.065, "b": 12.192, "c": 6.888, "beta": 110.14}, "sites": [["Li", "2a", 0, 0, 0], ["Li", "4g", 0, 0.3367, 0], ["Ag", "2d", 0, 0.5, 0.5], ["Ce", "4h", 0, 0.1669, 0.5], ["Se", "4i", 0.2435, 0, 0.759], ["Se", "8j", 0.2441, 0.1705, 0.246]], "relaxed_in": "r²SCAN", "starting_structure": "a calculated one from the Alexandria database"}, "ground_state": {"method": "r²SCAN", "program": "dft", "energy_above_hull_meV_per_atom": 41, "magnetic_order": "none"}, "notes_on_the_results": {"notes": ["Every transition is moved up by 0.73 eV, which makes the least direct gap 1.44 eV, as in HSE06. The band gap in HSE06 is 1.36 eV, and without phonons nothing is absorbed between the two.", "The transition across r²SCAN's least direct gap, at the zone-boundary point k = (0, 1, 0), is forbidden or nearly so: its Kane energy 2|p|²/m is under 0.01 eV. The first transition at that point whose mean Kane energy is 1 eV or more lies 3.04 eV higher.", "The polarisations' onsets lie close together: their spread, from where one reaches 1 per μm to where all do, is 0.01 eV.", "Up to 8 eV, the mean ε₂, smoothed by 0.1 eV, has peaks of 11 at 1.8 eV, 5.9 at 2.9 eV, 7.4 at 4.8 eV and 9.3 at 7.3 eV.", "Light of 589 nm lies above the direct gap, so the index there is the real part of a complex one, which we haven't tested and which can change fast with the wavelength. The mean index doesn't rise from 656 nm to 486, where it is 3.24 and 2.73, so it has no Abbe number.", "Sunlight (AM1.5G) offers 34.4 mA/cm² above the band gap of 1.36 eV, of which a film 500 nm thick on a mirror, with no reflection at its front, absorbs 28.8 by direct transitions. With only the radiative loss of a perfect absorber with that gap, a film's efficiency would be 28.0%. That is as uncertain as the absorption near the edge.", "The shift exceeds the gap that it corrects, so the strength of the absorption near the edge is uncertain. r²SCAN misplaces the f levels of Ce, so the transitions from or to them are unreliable.", "Spin–orbit coupling, which is left out, narrows the band gap by 0.06 eV, and may move the onsets by as much.", "The remaining notes are on the crystal's structure and ground state.", "Its Ce comes out tetravalent, with no moment, which is doubtful in a compound without N, O, F or Cl: in our tests Ce was trivalent in all 30 such compounds that had a gap and a measured structure, though most of their formulas ask for that. So the real crystal, if it exists, may have moments on Ce, and then a narrower gap or none, whatever the method's usual error."]}, "run_times": {"this_property": ["HSE06 single point with band energies (12 atoms, 4×4×4 k-mesh, bands at 3 k-points): 1.9 min on 16 vCPUs (AMD EPYC).", "r²SCAN single point with independent-particle optics (12 atoms, 5×5×5 k-mesh, 150 bands, k·p interpolation between the k-points): 2.2 min on 4 vCPUs (Intel Xeon).", "r²SCAN single point with independent-particle optics (12 atoms, 5×5×5 k-mesh, 1 k-point for the optics, 42 empty bands): 69 s on 4 vCPUs (Intel Xeon).", "Together these used 44 vCPU-minutes."]}}